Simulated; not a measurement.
{"formula": "Co3IrSe8", "space_group": "C2/m", "property": "plasma frequency and Fermi velocity", "method": {"name": "r²SCAN+rVV10", "program": "The DFT code and BoltzTraP2 26.3.1", "known_error": "In our tests on 28 metals, its plasma frequencies missed the measured ones by 13% in the median and were mostly too high, most of all in the magnets Fe and FeSn, at 1.7 and 2.6 times the measured."}, "notes": ["BoltzTraP2 interpolated the bands from 5448 irreducible k-points. The sums over the Fermi surface are at 300 K, without spin–orbit coupling. The plasma frequency is Drude's, unscreened. All electrons are taken to have one mean free path λ, which isn't calculated. Correlations that make electrons heavier are left out."], "structure": {"cell": {"a": 10.288, "b": 7.029, "c": 7.972, "beta": 130.39}, "sites": [["Co", "2a", 0, 0, 0], ["Co", "4f", 0.25, 0.25, 0.5], ["Ir", "2b", 0, 0.5, 0], ["Se", "4i", 0.0471, 0, 0.3329], ["Se", "4i", 0.4511, 0, 0.6553], ["Se", "8j", 0.2116, 0.2414, 0.1727]], "relaxed_in": "r²SCAN+rVV10", "starting_structure": "a calculated one from the Alexandria database"}, "values": {"plasma_frequency_eV": 3.5, "rms_fermi_velocity_1e5_m_per_s": 3.64, "resistivity_times_mean_free_path_1e-16_ohm_m2": 16.1, "lowest_plasma_frequency_eV": 2.71, "highest_plasma_frequency_eV": 3.93, "resistivity_times_mean_free_path_along_best_axis_1e-16_ohm_m2": 12.7, "resistivity_times_mean_free_path_along_worst_axis_1e-16_ohm_m2": 25.9}, "ground_state": {"method": "r²SCAN+rVV10", "program": "dft", "energy_above_hull_meV_per_atom": 75, "magnetic_order": "none"}, "notes_on_the_results": {"notes": ["The plasma frequency is 3.93 eV at 7° from the normal to the ab plane, 3.74 along b and 2.71 at 7° from a, with a root mean square of 3.50. On their own k-mesh, these sums have 0.65 states per eV and atom at the Fermi level.", "The resistivity times λ is 12.7 × 10⁻¹⁶ Ω m² at 8° from the normal to the ab plane, 14.6 along b and 25.9 at 8° from a, with a harmonic mean of 16.1."]}, "run_times": {"this_property": ["r²SCAN+rVV10 single point with band energies, 14 runs (12 atoms, 192 k-points): from 25 s (bands at 320 k-points) to 1.8 min (bands at 985 k-points) on 16 vCPUs, summing to 11 min.", "BoltzTraP2, band interpolation and Boltzmann transport, 4 runs (12 atoms, 6 bands): from 4 s (97 irreducible k-points) to 17 s (1,969 irreducible k-points) on 4 vCPUs (AMD EPYC), summing to 34 s.", "BoltzTraP2, band interpolation and Boltzmann transport (12 atoms, 6 bands, 5,448 irreducible k-points): 70 s on 32 vCPUs (AMD EPYC).", "Together these used 3.6 vCPU-hours."]}}